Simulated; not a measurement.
{"formula": "Ba12IrAu6", "space_group": "R-3", "property": "Mössbauer parameters", "of": {"nucleus": "197Au"}, "method": {"name": "r²SCAN", "program": "dft", "known_error": "Those of linear gold(I) were 11 to 38% too small, and those of square-planar gold(III) up to 1.9 mm/s off, most of all where the measured one is near zero."}, "notes": ["Spin–orbit coupling is left out, which can move the gradients at and beside Ir and Au. In our tests it moved some heavy elements' by next to nothing, and Bi's in Bi₂Se₃ by over half.", "The line was fitted to shifts from −1.47 to +2.45 mm/s, so one outside that range may be further off."], "values": {"sites": {"Au": {"isomer_shift_mm_per_s": null, "quadrupole_splitting_mm_per_s": 1.58, "Vzz_1e21_V_per_m2": 13.6, "asymmetry": 0.77, "Vzz_axis": "towards a neighbouring Ba"}}}, "structure": {"cell": {"a": 14.372, "c": 13.696}, "sites": [["Ba", "18f", 0.0264, 0.2172, 0.3957], ["Ba", "18f", 0.0412, 0.195, 0.8831], ["Ir", "3a", 0, 0, 0], ["Au", "18f", 0.0449, 0.2657, 0.6451]], "relaxed_in": "r²SCAN", "starting_structure": "a calculated one from the Alexandria database"}, "ground_state": {"method": "r²SCAN", "program": "dft", "energy_above_hull_meV_per_atom": null, "magnetic_order": "none"}, "notes_on_the_results": {"notes": ["The parameters are for atoms at rest. Velocities are for the γ ray of 77.3 keV. The splitting has the sign of eQVzz, for the ground level's tabulated quadrupole moment Q of +547 mb (Stone, IAEA, INDC(NDS)-0833, 2021).", "At Au the isomer shift comes out as +7.90 mm/s.", "By Löwdin's projections in the DFT code, Au's d orbitals hold 9.71 electrons, and dxy + dx²−y² − (dxz + dyz)/2 − dz² is +0.02, with z along the axis of Vzz. These counts move charge from anions to cations, so they compare only between sites with like neighbours, and to about 0.03 electron. A positive imbalance makes Vzz more positive, but uneven p orbitals, which aren't counted, often outweigh it.", "The isomer shift is against a source in Pt, from the density at the nucleus by a straight line that is fitted to the measured shifts of 12 sites. It misses those by nearly a fifth of their range, so the shift isn't given as a value.", "The remaining notes are on the crystal's structure and ground state.", "We don't give the energy above the hull, which is in doubt."]}, "run_times": {"this_property": ["r²SCAN single point with electric field gradients (19 atoms, 275 k-points): 1.7 min on 16 vCPUs (Intel Xeon).", "r²SCAN single point with electric field gradients on a coarser k-mesh as a check (19 atoms, 128 k-points): 2.9 min on 4 vCPUs (Intel Xeon).", "r²SCAN single point (19 atoms, 128 k-points): 32 s on 16 vCPUs (AMD EPYC).", "Together these used 48 vCPU-minutes."]}}